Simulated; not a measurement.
{"material": "amorphous SiO₂/largely crystalline HfO₂ with an oxide layer of Mo, at 10.9×10¹⁴ cations/cm²", "family": "thinner and thicker dipole layers between amorphous silica and largely crystalline hafnia", "design": {"dopant": "Mo", "codopant": null, "share": 50, "cations": 12}, "added_cations_1e14_per_cm2": {"Mo": 10.88}, "method": "Learned potentials made this structure. NEP89 quenched the two films, and PET-MAD relaxed them, and then, with every mass set to 25 u, melted the middle of the stack at 5000 K, held it at 3200 K for 4.5 ps, cooled it to 1400 K in 9 ps and then to 100 K, and relaxed it. r²SCAN at 500 eV (PAW, Γ point, dipole correction) then relaxed it for up to 12 steps, towards 0.12 eV/Å. Atoms tagged 0 stayed where the potentials put them, and those tagged 2 moved as one body. The undoped stacks' and crystalline oxides' values were calculated beforehand in the DFT code, with the same PAW files. A threshold shift is the vacuum step of a blank, which is the same stack with a layer of HfO₂, less this stack's. The blank's layer has as many cations as this one. What HSE06 adds to the blank is taken from a blank with eight. No cell was tested for whether bonds still join the silica to the hafnia.", "check_against_measurements": "At this dose the method failed its check. With La, Al and Y, mean shifts from the blank were 0.37 V off, where predicting no shift gives 0.29, though the three came out in the measured order. From the stack with no layer, which wasn't the check's zero, they were 0.20 V off. The measured values were interpolated or scaled from other doses, and the other elements and quantities are unchecked at this one. No measured shift was compared for Mo.", "limits": "There is no silicon channel, gate metal or fixed charge, and the layer was put at the interface by hand. The potentials have no explicit long-range electrostatics. PET-MAD's energies favour large dipoles more than r²SCAN's do, so it probably exaggerates differences between layers. The slab's free faces can set its gap. The melt's height is fixed by an assumed volume for each oxide, which the added thickness mostly repeats.", "note": "This is one small glass. Its step scatters from glass to glass by 0.6 to 1.2 V, depending on the layer, so only the mean of many is a prediction. A state's shares are as the DFT code divides it among the atoms, and another division would give other shares.", "zero_of_the_shifts": "The blank only adds HfO₂ to HfO₂, which should shift nothing, yet its vacuum step lies 0.41 ± 0.05 V from that of the stack with no layer, for an unknown cause. So the zero of these shifts is unsure by about that much, and those from the blank were mostly more negative than the measured ones.", "threshold_shift_of_all_cells_V": {"mean": -0.455, "standard_error": 0.092, "cells": 126, "mean_from_the_stack_with_no_layer": -0.041}, "r2SCAN": {"vacuum_step_hafnia_less_silica_eV": -0.386, "slab_gap_eV": 1.574, "highest_filled_state_shares": {"Si": 0.0, "O": 0.96, "Hf": 0.04, "Mo": 0.0}, "lowest_empty_state_shares": {"Si": 0.01, "O": 0.37, "Hf": 0.01, "Mo": 0.61}, "threshold_shift_V": -0.963, "largest_force_left_eV_per_angstrom": 0.362, "dopants": {"Mo": {"effective_coordination_number": 4.07, "oxygen_bond_angstrom": 1.805, "share_of_its_oxygens_on_Si": 0.21, "share_of_its_oxygens_on_Hf": 0.38}}, "Si_O_Si_bridges": 43, "oxygens_on_one_Si": 10, "O_O_bonds": 0}, "structure_from_the_learned_potentials": {"cell_angstrom": [10.5, 10.5, 33.0], "elements": "Si O Si Si Si O O O O Si O O Si O O O O O Si O O Si O O Si Si O Si O Si O O O O Si O O Si O Si O O O Si Si O Si Si Si O Si O O O Si O O O O O O O O Si O O O O O Si O O O Hf Hf Hf Hf Hf Hf O Hf O Hf O O O O O Hf Hf O O O O Hf O O O Hf O O O O O Hf O O O O Hf Hf Hf Hf O O O O O O O O Hf O Hf O O O Hf O O O O Hf O O O O Hf O Hf O O Hf O Mo O Mo Mo O O O O O O O Mo O Mo O O O O Mo O O O Mo O O O Mo O Mo Mo O O Mo O O O O O O O O O O O O O Mo O", "tags": "111101100011101111100011001001100010010001111001001111000110010000110111121221211111212122211222211112121211212212112211112112211122112222221222111111111111111111111111111111111111111111111111", "positions_angstrom": [[8.695, 9.62, 13.57], [7.93, 0.061, 12.487], [7.236, 7.486, 12.284], [2.711, 7.946, 9.428], [8.864, 7.868, 6.491], [9.672, 1.861, 12.116], [1.927, 7.741, 10.823], [5.533, 2.681, 6.829], [7.373, 4.471, 6.189], [2.384, 2.802, 9.044], [1.988, 1.445, 13.218], [9.197, 3.745, 10.384], [4.32, 4.661, 11.953], [10.433, 10.126, 8.719], [3.463, 9.379, 9.531], [8.64, 0.99, 9.94], [9.752, 7.659, 10.272], [3.177, 1.597, 9.762], [8.279, 7.405, 9.593], [9.747, 3.645, 5.54], [7.304, 3.575, 8.633], [9.928, 2.061, 5.92], [7.422, 8.344, 17.663], [5.327, 2.76, 16.004], [4.35, 5.27, 8.949], [6.373, 3.944, 7.339], [10.18, 10.216, 13.829], [0.784, 9.171, 7.707], [3.167, 4.187, 8.829], [1.359, 5.216, 12.996], [0.624, 5.468, 10.216], [6.188, 0.344, 5.81], [8.029, 0.079, 7.655], [1.421, 7.861, 8.393], [0.24, 3.993, 10.776], [2.064, 2.247, 7.581], [4.922, 0.519, 8.162], [5.473, 1.762, 11.901], [10.311, 8.581, 6.57], [8.949, 4.845, 6.321], [3.718, 6.763, 9.028], [0.54, 6.554, 12.537], [8.595, 8.143, 12.964], [8.5, 4.495, 9.155], [4.163, 0.34, 9.583], [1.906, 10.106, 7.024], [2.13, 1.106, 6.448], [8.302, 1.3, 11.472], [5.07, 1.144, 6.662], [5.334, 5.141, 7.68], [7.896, 5.347, 14.003], [5.932, 7.809, 13.163], [5.096, 0.53, 10.916], [7.865, 5.859, 9.656], [7.746, 10.481, 6.049], [3.649, 1.097, 5.864], [9.071, 6.394, 5.816], [4.924, 5.113, 10.498], [4.494, 3.043, 11.928], [9.815, 1.931, 7.549], [0.899, 1.515, 5.449], [5.568, 1.315, 13.492], [9.45, 4.824, 7.878], [9.256, 0.728, 8.488], [8.181, 7.773, 7.976], [7.981, 8.925, 5.61], [2.768, 5.084, 12.182], [6.988, 2.241, 11.53], [8.751, 1.072, 5.332], [0.538, 6.924, 10.951], [7.225, 7.995, 10.71], [1.078, 2.925, 9.947], [10.237, 6.721, 18.88], [7.093, 9.112, 27.238], [5.316, 0.214, 22.457], [8.843, 6.528, 26.14], [5.34, 1.276, 26.137], [3.539, 8.188, 23.6], [5.341, 6.526, 26.141], [9.405, 7.193, 16.192], [7.108, 2.629, 23.552], [5.583, 3.995, 23.267], [10.487, 2.668, 23.491], [3.914, 5.582, 20.109], [1.84, 10.407, 27.608], [6.873, 9.346, 21.838], [0.096, 5.12, 25.66], [1.843, 7.03, 24.116], [0.092, 9.115, 27.239], [1.841, 6.526, 26.144], [0.088, 10.369, 25.655], [1.868, 2.503, 24.2], [0.269, 9.244, 18.321], [3.59, 10.364, 25.653], [0.092, 3.863, 27.241], [7.093, 2.39, 25.849], [1.839, 2.713, 27.665], [5.384, 9.231, 23.868], [9.158, 5.582, 22.364], [6.676, 2.523, 18.599], [6.703, 1.568, 21.988], [8.843, 7.964, 27.666], [4.331, 1.514, 19.546], [5.341, 10.405, 27.61], [7.042, 7.968, 23.512], [0.093, 7.645, 25.849], [3.906, 9.379, 21.755], [8.645, 3.887, 23.19], [8.84, 10.406, 27.614], [3.707, 2.904, 23.589], [8.843, 1.277, 26.139], [3.592, 9.113, 27.238], [1.949, 0.11, 21.594], [1.841, 7.966, 27.668], [3.523, 1.379, 22.268], [5.299, 1.533, 24.09], [7.094, 10.363, 25.654], [3.591, 7.639, 25.852], [5.181, 6.749, 23.827], [9.002, 6.825, 24.018], [8.807, 8.403, 20.107], [3.17, 5.54, 18.177], [0.091, 2.397, 25.846], [1.886, 5.435, 21.288], [5.108, 0.445, 17.188], [7.093, 7.639, 25.85], [8.839, 5.155, 27.611], [5.181, 5.549, 21.966], [8.859, 9.132, 23.234], [0.477, 1.243, 22.35], [5.342, 2.713, 27.663], [3.588, 5.112, 25.658], [0.265, 8.213, 23.443], [1.879, 9.466, 23.365], [7.089, 5.113, 25.655], [3.591, 2.39, 25.85], [5.34, 5.154, 27.613], [3.59, 3.861, 27.241], [8.843, 2.714, 27.667], [1.839, 1.278, 26.135], [3.291, 4.43, 22.341], [5.342, 7.964, 27.664], [7.092, 3.861, 27.239], [1.841, 5.156, 27.62], [0.331, 1.485, 13.547], [6.355, 4.381, 20.553], [6.452, 2.337, 14.772], [5.017, 2.159, 18.149], [7.204, 6.37, 22.282], [1.158, 2.362, 17.442], [7.072, 6.29, 15.13], [5.376, 7.446, 20.831], [3.349, 7.466, 14.082], [4.607, 9.393, 19.174], [7.605, 5.89, 12.506], [3.8, 7.872, 20.155], [2.035, 6.855, 19.59], [4.78, 6.742, 14.539], [9.42, 5.34, 14.435], [0.05, 2.417, 14.914], [1.445, 5.122, 14.6], [1.361, 1.404, 19.948], [7.74, 4.161, 19.432], [3.19, 6.998, 21.956], [0.452, 4.286, 22.217], [0.522, 3.937, 12.379], [7.728, 7.889, 16.082], [2.178, 9.08, 20.16], [10.08, 4.418, 16.855], [7.286, 3.828, 14.111], [0.69, 2.731, 19.012], [5.005, 5.284, 13.306], [0.346, 8.145, 19.594], [4.559, 9.155, 17.322], [4.175, 7.314, 18.225], [8.847, 5.16, 20.406], [0.167, 5.671, 15.937], [1.63, 4.285, 19.452], [8.738, 0.678, 20.555], [4.048, 3.689, 17.98], [8.814, 1.571, 24.086], [1.589, 6.135, 16.946], [4.282, 5.871, 15.998], [8.011, 9.404, 15.084], [0.303, 6.827, 21.892], [0.131, 9.314, 21.472], [7.451, 5.124, 18.079], [2.995, 9.263, 16.762], [5.55, 8.226, 15.936], [7.657, 1.419, 15.486], [8.664, 9.687, 21.317], [9.373, 2.955, 19.144]]}, "structure_after_r2SCAN": {"cell_angstrom": [10.5, 10.5, 33.0], "elements": "Si O Si Si Si O O O O Si O O Si O O O O O Si O O Si O O Si Si O Si O Si O O O O Si O O Si O Si O O O Si Si O Si Si Si O Si O O O Si O O O O O O O O Si O O O O O Si O O O Hf Hf Hf Hf Hf Hf O Hf O Hf O O O O O Hf Hf O O O O Hf O O O Hf O O O O O Hf O O O O Hf Hf Hf Hf O O O O O O O O Hf O Hf O O O Hf O O O O Hf O O O O Hf O Hf O O Hf O Mo O Mo Mo O O O O O O O Mo O Mo O O O O Mo O O O Mo O O O Mo O Mo Mo O O Mo O O O O O O O O O O O O O Mo O", "tags": "111101100011101111100011001001100010010001111001001111000110010000110111121221211111212122211222211112121211212212112211112112211122112222221222111111111111111111111111111111111111111111111111", "positions_angstrom": [[8.825, 9.814, 13.528], [7.969, 0.167, 12.445], [7.507, 7.551, 12.264], [2.727, 7.96, 9.412], [8.864, 7.868, 6.491], [9.626, 2.048, 12.11], [1.957, 7.776, 10.812], [5.533, 2.681, 6.829], [7.373, 4.471, 6.189], [2.384, 2.802, 9.044], [2.097, 1.53, 12.957], [9.225, 3.845, 10.398], [4.387, 4.669, 11.901], [10.433, 10.126, 8.719], [3.483, 9.387, 9.516], [8.672, 1.051, 9.928], [9.809, 7.61, 10.211], [3.179, 1.597, 9.757], [8.318, 7.402, 9.57], [9.747, 3.645, 5.54], [7.304, 3.575, 8.633], [9.928, 2.061, 5.92], [7.656, 8.246, 17.535], [5.858, 2.915, 15.962], [4.35, 5.27, 8.949], [6.373, 3.944, 7.339], [10.289, 10.457, 13.731], [0.784, 9.171, 7.707], [3.167, 4.187, 8.829], [1.469, 5.276, 12.982], [0.732, 5.464, 10.19], [6.188, 0.344, 5.81], [8.029, 0.079, 7.655], [1.421, 7.861, 8.393], [0.284, 4.016, 10.767], [2.064, 2.247, 7.581], [4.922, 0.519, 8.162], [5.484, 1.793, 11.885], [10.311, 8.581, 6.57], [8.949, 4.845, 6.321], [3.718, 6.763, 9.028], [0.583, 6.56, 12.494], [8.795, 8.324, 12.934], [8.487, 4.518, 9.153], [4.175, 0.349, 9.59], [1.906, 10.106, 7.024], [2.13, 1.106, 6.448], [8.317, 1.411, 11.442], [5.07, 1.144, 6.662], [5.334, 5.141, 7.68], [8.297, 5.417, 13.978], [6.15, 7.757, 13.093], [5.105, 0.537, 10.924], [7.824, 5.879, 9.629], [7.746, 10.481, 6.049], [3.649, 1.097, 5.864], [9.071, 6.394, 5.816], [4.993, 5.11, 10.449], [4.477, 3.049, 11.859], [9.815, 1.931, 7.549], [0.899, 1.515, 5.449], [5.663, 1.437, 13.48], [9.45, 4.824, 7.878], [9.256, 0.728, 8.488], [8.181, 7.773, 7.976], [7.981, 8.925, 5.61], [2.868, 5.171, 12.132], [6.974, 2.312, 11.45], [8.751, 1.072, 5.332], [0.595, 6.918, 10.916], [7.353, 8.061, 10.707], [1.064, 2.91, 9.932], [10.849, 6.896, 17.966], [7.637, 9.008, 26.744], [5.828, 0.323, 21.834], [9.387, 6.424, 25.645], [5.885, 1.172, 25.642], [4.056, 8.268, 23.19], [5.885, 6.422, 25.646], [9.71, 7.431, 15.88], [7.675, 2.608, 23.11], [6.151, 3.979, 22.796], [11.016, 2.729, 23.071], [4.491, 5.622, 19.774], [2.384, 10.303, 27.113], [7.419, 9.357, 21.281], [0.64, 5.015, 25.166], [2.363, 7.01, 23.634], [0.636, 9.011, 26.745], [2.385, 6.422, 25.649], [0.632, 10.265, 25.161], [2.399, 2.584, 23.758], [0.731, 9.461, 18.095], [4.134, 10.26, 25.158], [0.636, 3.759, 26.747], [7.637, 2.285, 25.355], [2.383, 2.609, 27.17], [5.916, 9.282, 23.287], [9.672, 5.617, 21.877], [7.374, 2.487, 18.21], [7.35, 1.556, 21.528], [9.387, 7.86, 27.172], [5.41, 1.296, 19.604], [5.885, 10.301, 27.115], [7.538, 8.027, 23.045], [0.637, 7.541, 25.354], [4.346, 9.429, 21.307], [9.154, 3.896, 22.658], [9.384, 10.301, 27.119], [4.242, 2.935, 23.182], [9.387, 1.173, 25.644], [4.136, 9.008, 26.743], [2.433, 0.136, 21.198], [2.386, 7.862, 27.173], [4.001, 1.432, 21.848], [5.848, 1.509, 23.578], [7.638, 10.258, 25.159], [4.135, 7.535, 25.357], [5.709, 6.76, 23.363], [9.58, 6.788, 23.541], [9.452, 8.185, 19.722], [3.777, 5.43, 17.888], [0.635, 2.293, 25.352], [2.409, 5.474, 20.96], [5.477, 0.515, 16.976], [7.637, 7.535, 25.356], [9.383, 5.051, 27.116], [5.764, 5.543, 21.572], [9.33, 9.114, 22.778], [1.022, 1.361, 21.869], [5.886, 2.609, 27.169], [4.132, 5.008, 25.163], [0.77, 8.214, 23.046], [2.384, 9.493, 22.978], [7.633, 5.009, 25.161], [4.135, 2.286, 25.355], [5.884, 5.05, 27.119], [4.134, 3.757, 26.746], [9.387, 2.61, 27.172], [2.383, 1.174, 25.641], [3.842, 4.515, 21.999], [5.886, 7.86, 27.169], [7.636, 3.757, 26.744], [2.386, 5.052, 27.126], [0.478, 1.706, 13.404], [6.992, 4.39, 20.131], [6.778, 2.46, 14.6], [5.688, 2.045, 18.092], [7.737, 6.41, 21.824], [1.672, 2.408, 17.063], [7.399, 6.369, 15.023], [5.872, 7.512, 20.475], [3.623, 7.399, 14.161], [5.008, 9.444, 18.883], [8.042, 6.01, 12.481], [4.278, 7.861, 19.825], [2.511, 6.805, 19.236], [5.098, 6.692, 14.45], [9.756, 5.333, 14.566], [0.384, 2.587, 14.823], [1.696, 5.286, 14.55], [2.035, 1.369, 19.489], [8.361, 4.202, 19.001], [3.655, 7.091, 21.551], [0.966, 4.349, 21.806], [0.658, 3.953, 12.365], [8.014, 7.974, 15.917], [2.595, 9.043, 19.756], [10.567, 4.498, 16.89], [7.594, 3.945, 13.917], [1.268, 2.723, 18.66], [5.192, 5.253, 13.194], [0.875, 8.151, 19.129], [4.879, 9.198, 17.068], [4.596, 7.364, 17.911], [9.473, 5.304, 19.853], [0.554, 5.854, 16.073], [2.185, 4.282, 19.117], [9.259, 0.523, 19.917], [4.574, 3.46, 18.032], [9.379, 1.568, 23.614], [2.24, 6.009, 16.705], [4.82, 5.738, 15.934], [8.136, 9.577, 15.022], [0.82, 6.886, 21.41], [0.622, 9.39, 21.106], [7.968, 5.084, 17.616], [3.298, 9.348, 16.566], [5.814, 8.276, 15.695], [8.059, 1.544, 15.181], [9.195, 9.613, 20.813], [9.963, 2.925, 18.911]]}, "run_times": ["melt and quench of 2 cells with the learned potential PET-MAD, 64 runs (192 atoms): 2,609 to 7,186 s each on 4 vCPUs (AMD EPYC, Intel Xeon).", "r²SCAN relaxation, 127 runs (192 atoms): 134 to 1,825 s each on 16 vCPUs (AMD EPYC, Intel Xeon).", "HSE06 single point, 4 runs (192 atoms): 673 to 874 s each on 16 vCPUs (AMD EPYC)."]}